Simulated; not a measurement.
{"material": "amorphous Ti₈₀Zr₂₀ oxide", "nominal_atomic_percent": {"O": 66.67, "Ti": 26.67, "Zr": 6.67}, "how_its_cells_were_made": "The learned potential PET-MAD-S 1.6 cooled 6 melts of about 102 atoms (starting temperature 2900 to 3400 K) at 63 to 74 K/ps, with its pressure corrected to DFT's, to 45% of their starting temperature, and then to 300 K in a few ps. VASP, in r²SCAN+rVV10 without spin, then relaxed each glass's atoms and volume at 0 K. Springs kept the hot anions from pairing. So fast a quench leaves more disorder than a real glass has, and the composition may really crystallise or unmix.", "cell": "Number 5 of 5. One cell's values scatter about the glass's.", "atoms_in_the_cell": {"O": 68, "Ti": 27, "Zr": 7}, "structure": {"method": "A learned potential's quench, last relaxed in r²SCAN+rVV10 by our DFT code.", "cubic_cell_side_angstrom": 10.578, "positions_angstrom": {"O": [[8.14, 6.82, 7.23], [4.24, 1.41, 1.52], [0.29, 6.75, 5.71], [10.09, 8.54, 8.09], [4.64, 3.63, 4.62], [2.02, 9.1, 10.33], [10.13, 5.18, 0.94], [4.08, 3.74, 2.24], [2.2, 8.71, 5.32], [4.61, 6.7, 2.19], [2.34, 5.3, 6.14], [6.83, 8.56, 6.07], [6.64, 2.36, 1.65], [9.18, 5.27, 9.17], [10.14, 9.89, 0.74], [2.12, 8.08, 7.7], [2.43, 5.52, 3.56], [1.72, 7.27, 1.61], [0.65, 3.81, 3.21], [7.65, 7.22, 1.7], [4.96, 7.92, 7.61], [6.83, 6.85, 9.67], [7.48, 4.65, 0.52], [4.17, 6.98, 9.96], [5.12, 6.46, 4.71], [9.37, 7.79, 0.08], [0.49, 10.4, 6.31], [8.21, 0.21, 3.98], [2.54, 4.77, 8.88], [1.83, 4.41, 0.75], [9.37, 1.61, 1.86], [2.83, 1.9, 9.97], [3.95, 3.01, 7.45], [3.06, 1.38, 4.13], [5.91, 1.06, 3.61], [0.84, 6.74, 9.65], [9.48, 8.74, 5.61], [1.04, 10.58, 3.72], [5.92, 1.29, 6.51], [5.44, 1.2, 9.24], [1.47, 3.21, 5.41], [10.37, 2.73, 10.41], [7.13, 9.36, 8.69], [8.71, 3.7, 2.76], [7.13, 4.79, 6.0], [10.48, 6.13, 3.38], [5.17, 5.26, 7.56], [9.63, 8.74, 3.2], [7.37, 2.83, 4.65], [0.01, 0.22, 9.12], [7.92, 1.15, 10.03], [4.4, 9.82, 5.31], [1.79, 1.92, 7.67], [7.12, 3.24, 7.94], [3.46, 9.36, 2.59], [8.2, 10.57, 6.66], [9.58, 4.56, 5.38], [10.07, 1.69, 4.6], [4.85, 4.16, 10.4], [7.45, 10.1, 1.37], [9.3, 2.23, 7.56], [6.3, 4.95, 2.96], [7.81, 6.56, 4.34], [5.08, 9.31, 0.13], [3.5, 10.34, 7.85], [1.47, 2.03, 1.9], [0.38, 4.31, 7.82], [6.29, 8.81, 3.54]], "Ti": [[4.25, 5.33, 9.17], [0.2, 1.13, 7.56], [0.98, 5.04, 4.88], [4.51, 2.14, 3.32], [0.62, 5.06, 9.66], [9.5, 7.3, 4.39], [8.72, 8.85, 1.56], [0.33, 8.75, 9.87], [8.33, 6.18, 10.57], [8.33, 8.69, 7.33], [10.0, 10.39, 4.6], [2.84, 2.75, 0.96], [0.75, 8.34, 6.59], [5.76, 8.23, 9.32], [6.04, 4.08, 1.3], [7.85, 1.86, 3.13], [1.16, 5.71, 2.05], [9.63, 1.02, 0.05], [10.27, 3.3, 1.6], [3.68, 1.46, 8.46], [3.55, 8.9, 6.82], [6.29, 7.17, 3.03], [2.89, 9.97, 4.11], [2.12, 3.86, 7.21], [4.27, 5.28, 3.56], [1.15, 2.07, 3.93], [8.06, 4.54, 4.25]], "Zr": [[8.86, 4.33, 7.39], [5.95, 0.61, 0.54], [6.27, 6.63, 6.39], [6.5, 10.29, 5.14], [7.37, 1.21, 8.05], [3.38, 8.2, 0.93], [5.69, 3.34, 6.4]]}}, "density": {"method": "The volume that VASP's r²SCAN+rVV10 gave after the learned potential's quench.", "known_error": "It was 4% from the measured density (root mean square) in 45 oxide glasses and dense films.", "g_per_cm3": 4.24}, "thermal_conductivity": {"method": "Calculated by the harmonic theory of Allen and Feldman, in r²SCAN+rVV10 without spin, by our plane-wave PAW DFT code. That relaxed the cell's atoms again at its volume, to 0.003 eV/Å, and found its force constants by perturbation theory, at 500 eV and Γ. They were interpolated to 4×4×4 wavevectors, with the long-ranged forces of the Born charges. A mode's diffusivity sums its couplings to the others by the heat flux, and we gave that sum's delta function a Gaussian's standard deviation of 1.2 meV, which is four spacings of the lower half of the modes. The modes have Bose–Einstein statistics, and the structure is frozen at every temperature. Anharmonicity, the long free paths of sound waves, any electrons' heat and a film's interfaces are left out.", "known_error": "It usually reads low, and it failed its check on films. For about 55 bulk oxide glasses at room temperature, it gave a median 0.8 of the measured value, and 0.65 to 1.1 for eight in ten. About a quarter of those were measured as diffusivities, which we multiplied by our own heat capacities. For 19 oxide and nitride films the median was 0.8 too, but that range was 0.5 to 1.6, and it predicted the changes between one laboratory's films no better than assuming none. In–Zn and In–Ga–Zn oxides read 0.45 to 0.75, and no oxide of Hf or Zr could be checked. Other temperatures are nearly unchecked, and the cold values can be much lower still, as Si₃N₄'s was at 100 K.", "at_300_k_w_per_m_k": 1.15, "along_x_y_and_z_at_300_k_w_per_m_k": [1.15, 1.16, 1.14], "by_temperature_w_per_m_k": {"100 K": 0.513, "150 K": 0.755, "200 K": 0.932, "250 K": 1.06, "300 K": 1.15, "400 K": 1.27, "500 K": 1.33, "600 K": 1.37}}, "dielectric_response": {"method": "Perturbation theory in r²SCAN+rVV10 by our DFT code, on a shifted 2×2×2 mesh, with the ions' part from the harmonic modes at Γ. One soft mode can dominate that part in a cell.", "known_error": "These weren't themselves checked against measurements. In 356 oxide cells both constants were a median 2% above those of a method in VASP, whose static constant erred by about 25% against measured oxides. That one was 1.6 to 1.8 times too high for five of nine films with much La or Zr, and only 0.4 to 0.6 of the four highest measured constants, those of Nb₂O₅, SrTa₂O₆, LaLuO₃ and a bismuth borate.", "electronic_dielectric_constant": 5.31, "static_dielectric_constant": 24.1, "mean_born_charges_e": {"O": -2.6, "Ti": 5.06, "Zr": 5.79}}, "notes_on_the_results": {"remarks": ["One melt gave no relaxation. The relaxation stalled."]}, "run_times": ["r²SCAN+rVV10 relaxation, perturbation theory with a field and Allen–Feldman sums in our DFT code (102 atoms): 499 s on 16 vCPUs (AMD EPYC)."]}